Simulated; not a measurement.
{"formula": "La3AlO6", "space_group": "Cmc2_1", "property": "band gap under pressure", "method": {"name": "r²SCAN, from cells of slightly less and more volume with the shape and atoms relaxed, at 0 K", "program": "dft", "known_error": "In our tests of r²SCAN on nine mostly stiff crystals without moments, the gap's dE/d ln V was on average 1.0 eV from the measured one and its dE/dP 7 meV per GPa, though a soft crystal's error per GPa can be many times that."}, "notes": ["The remaining notes are on the crystal's structure and ground state.", "The gap in r²SCAN is typically 20 to 30% too narrow, by our tests."], "caution": "Some of these results are doubtful; see the notes after them.", "values": {"gap_slope_with_pressure_meV_per_GPa": null, "gap_slope_with_log_volume_eV": null, "least_direct_gap_slope_with_log_volume_eV": -1.51, "hydrostatic_bulk_modulus_GPa": 124}, "structure": {"cell": {"a": 9.367, "b": 11.782, "c": 5.637}, "sites": [["La", "4a", 0, 0.1062, 0], ["La", "8b", 0.1929, 0.3924, 0.0357], ["Al", "4a", 0, 0.307, 0.5763], ["O", "4a", 0, 0.2875, 0.2642], ["O", "4a", 0, 0.4487, 0.6876], ["O", "8b", 0.147, 0.2418, 0.726], ["O", "8b", 0.159, 0.0107, 0.2715]], "relaxed_in": "r²SCAN", "starting_structure": "a calculated one from the Materials Project"}, "ground_state": {"method": "r²SCAN", "program": "dft", "energy_above_hull_meV_per_atom": 23, "band_gap_eV": 4.72, "magnetic_order": "none"}, "notes_on_the_results": {"notes": ["With 2% less and more volume (steps of 0.02 in ln V), and the shape and atoms relaxed, the pressure changes by +2.61 and −2.34 GPa, which is a bulk modulus of 124 GPa. Each 1% of volume changes a by 0.38%, b by 0.40% and c by 0.22%.", "The r²SCAN gap changes by +33 meV when squeezed and by −44 meV when stretched. Those make no single slope, as the top of the valence bands moves to another k-point when squeezed. The squeezed side alone gives a dE/d ln V of −1.65 eV and the stretched side −2.18, and neither counts as a result.", "The least direct gap changes by +27 meV when squeezed and by −33 meV when stretched, so its dE/d ln V is −1.51 eV and its dE/dP is 12.2 meV per GPa."]}, "run_times": {"this_property": ["r²SCAN relaxation in a fixed cell, 6 runs (20 atoms, 120 k-points): from 16 s (3 steps) to 38 s (5 steps) on 16 vCPUs (AMD EPYC), summing to 2.3 min.", "r²SCAN single point with band energies, 3 runs (20 atoms): from 10 s (36 k-points, bands at 52 k-points) to 14 s (32 k-points, bands at 38 k-points) on 16 vCPUs (AMD EPYC), summing to 35 s.", "Together these used 47 vCPU-minutes."]}}